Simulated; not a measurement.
{"property": "binding energies and charge levels of a defect pair", "host": "zinc-blende GaAs", "formula": "GaAs", "space_group": "F-43m", "defect": "B on a site of Ga next to C on a site of As", "symbol": "B_Ga–C_As", "method": "The defects' values and the gaps are calculated by DFT, and not measured. The main ones are the hybrid HSE06's, with r²SCAN's beside them where those were obtained. The program is the DFT code, a plane-wave PAW code, at 420 eV, with one mean-value k-point in each supercell. In every functional the cell is held at r²SCAN's lattice, and the host's sites and the distances between them are r²SCAN's. At each charge r²SCAN relaxed many starts in the small cell (sites, bonds made or broken, spins and random moves), and the best of those in the main cell. HSE06 then relaxed the best few at the charges that might be stable, with further starts where a carrier might settle on one atom. In the main cell the lowest states' energies add r²SCAN's change from that k-point to a 2×2×2 mesh. Charged cells have Kumagai and Oba's correction (Phys. Rev. B 89, 195205), by our own code, with the static permittivity. Band edges are the perfect crystal's in the same functional, a hybrid's from a coarse mesh plus r²SCAN's change to a fine one, and they aren't shifted to the measured gap. As a check of the size, r²SCAN's lowest structures were relaxed again in the large cell. There is no spin–orbit coupling, dispersion term or vibrational energy. Each run's spin is collinear and fixed. Open shells with no net spin were tried only on dangling bonds in a covalent crystal, or where some moments had turned over by themselves. Holes on separate anions were mostly tried only with parallel spins, so their net spin is undecided.", "known_error": "Against 60 measured levels of pairs, most of them in Si and none a deep one in an oxide, this method's HSE06 missed by 0.09 eV on average and by at most 0.42, so close levels or spins may be in the wrong order, and 14 of the 60 came out metastable or at or beyond a band's edge. Against 18 measured binding energies HSE06 missed by 0.21 eV on average and by at most 0.74, nearly always binding too strongly. Other functionals' values weren't checked against measurements. Levels in wide-gap oxides and nitrides are probably less sure, since they move with the share of exact exchange. The large cell moved about 95% of r²SCAN's levels and bindings by 0.09 eV or less, though it tends to move a layered host's further. Searching 61 defects again, with three times the random moves, found a lower state in HSE06 for 5 of them, by 0.2 to 0.5 eV, and at 7 of 183 stable charges.", "definitions": "The two parts are nearest neighbours of their kinds of site, and an interstitial lies beside its partner or on an atom beside it. A binding energy is the separate parts' energy less the pair's, so it's positive where they attract. At a fixed charge the parts share it in the cheapest way that their counted states allow, which may leave a hole (h⁺) or an electron (e⁻) to the crystal. At a given Fermi level each has its own stable charge, and electrons come and go at that level. A neutral defect is the lowest of its neutral state and its charged ones with their carriers given to the crystal, at the band's edge or self-trapped. Each charge has the lowest sites, shape and spin that were found for it, so a level may join states on unlike sites. Levels are thermodynamic. Stable charges, structures and unlabelled values are HSE06's. A level at or just beyond an edge is of a localised state, and may lie inside the real gap, above all where HSE06's is too narrow. Another functional's values are for the same charges, from its own valence band, and may lie outside its own gap. They're left out where no such state was obtained in it, or its lowest isn't counted. A state isn't counted if a carrier has over 30% of its weight spread on the far half of the atoms, so shallow, hydrogen-like levels are missing, and such a donor or acceptor shows as charged across the gap. Nor is one in which the host breaks down at an extreme charge, by joining its anions with more holes than the parts bring or by further atoms leaving their sites, though most that have a milder charge's shape do count, as do most pairs with v_O at +2. Such states weren't searched in full. A state's energy is its cell's less the perfect cell's, with its electrons exchanged at the valence band's top and no reservoir for its atoms. Its nearest atoms are in Å from its middle. An atom's moment is the spin in its share of the cell, which can be a neighbour's dangling bond's. A small v is a vacancy.", "notes_with_values_in_HSE06_unless_they_name_another_method": [], "band_gap_eV": {"HSE06": 1.35, "r2SCAN": 0.96}, "binding_energies": {"at_fixed_charge": [{"reaction": "B_Ga(0) + C_As(-1) → B_Ga–C_As(-1)", "binding_eV": {"HSE06": -0.35, "r2SCAN": -0.32, "r2SCAN_in_the_large_cell": -0.31}}], "by_fermi_level_in_HSE06": [{"fermi_level": "the valence band's top", "reaction": "B_Ga(0) + C_As(-1) → B_Ga–C_As(-1)", "binding_eV": {"HSE06": -0.35}}, {"fermi_level": "mid-gap", "reaction": "B_Ga(0) + C_As(-1) → B_Ga–C_As(-1)", "binding_eV": {"HSE06": -0.35}}, {"fermi_level": "the conduction band's bottom", "reaction": "B_Ga(0) + C_As(-1) → B_Ga–C_As(-1)", "binding_eV": {"HSE06": -0.35}}], "between_neutral_defects_in_HSE06": {"binding_eV": {"HSE06": -0.35}, "with_their_carriers_in_the_crystal": ["B_Ga–C_As(-1)", "C_As(-1)"]}, "further_apart_in_r2SCAN": {"charge": -1, "about": "Some pairings beyond nearest neighbours, on the nearest pair's kinds of site, each relaxed once at its spin, with no search. A negative energy means that it's bound more strongly.", "pairings": [{"sites_apart_Å": 4.7, "energy_above_the_nearest_pair_eV": {"r2SCAN": -0.36}}]}}, "stable_charges_in_HSE06": [-1], "charge_transition_levels": [], "parts_alone": {"B_Ga": {"stable_charges_in_HSE06": [0], "charge_transition_levels": []}, "C_As": {"stable_charges_in_HSE06": [-1], "charge_transition_levels": []}}, "states": [{"method": "HSE06, with r²SCAN's change to the finer mesh in its energy", "charge": 1, "stable_for_fermi_levels_eV": null, "net_spin_μB": 0, "structure": "One B lies 0.59 Å from a 4-fold site of Ga, with 3 As at 2.05 Å. One C lies 0.57 Å from a 4-fold site of As, with 3 Ga at 2.00 Å. Those two atoms are 3.61 Å apart.", "energy_eV": {"HSE06": 8239.941}, "of_which_Kumagai_Oba_correction_eV": -0.008}, {"method": "HSE06, with r²SCAN's change to the finer mesh in its energy", "charge": 0, "stable_for_fermi_levels_eV": null, "net_spin_μB": 1, "structure": "One B lies 0.61 Å from a 4-fold site of Ga, with 3 As at 2.05 Å. One C lies 0.48 Å from a 4-fold site of As, with 3 Ga at 1.99 Å. Those two atoms are 3.55 Å apart. Its largest moments, in μB, are 0.76 on C.", "energy_eV": {"HSE06": 8239.675}, "of_which_Kumagai_Oba_correction_eV": 0}, {"method": "HSE06, with r²SCAN's change to the finer mesh in its energy", "charge": -1, "stable_for_fermi_levels_eV": [0.0, 1.35], "net_spin_μB": 0, "structure": "One B lies 0.45 Å from a 4-fold site of Ga, with 1 C at 1.65 Å and 3 As at 2.26 to 2.27 Å. One C lies 0.35 Å from a 4-fold site of As, with 1 B at 1.65 Å and 3 Ga at 2.09 to 2.10 Å. Those two atoms are 1.65 Å apart.", "energy_eV": {"HSE06": 8238.884}, "of_which_Kumagai_Oba_correction_eV": 0.156, "nearest_atoms": ["B -0.47 0.47 0.48", "C 0.47 -0.47 -0.48", "Ga 1.76 0.57 -1.76", "Ga -0.57 -1.76 -1.76", "Ga 1.76 -1.76 0.56", "As 0.55 1.90 1.90", "As -1.90 -0.55 1.90", "As -1.90 1.90 -0.55"]}], "search": {"charges_tried": [-3, -2, -1, 0, 1, 2, 3], "r2SCAN_relaxations_in_the_small_cell": 301, "r2SCAN_relaxations_in_the_main_cell": 21, "HSE06_relaxations": 3}, "host_crystal": {"lattice": "relaxed in r²SCAN", "primitive_cell_Å": ["2.8335 -2.8335 0.0000", "-2.8335 0.0000 -2.8333", "2.8335 2.8335 0.0000"], "atoms_Å": ["Ga 0.0000 0.0000 0.0000", "As 1.4167 -1.4167 -1.4167"], "static_permittivity_in_r2SCAN_xx_yy_zz": [13.6, 13.6, 13.6], "supercells": {"small": {"atoms": 64, "nearest_image_Å": 11.3}, "main": {"atoms": 216, "nearest_image_Å": 17.0, "matrix": [[3, 6, 3], [3, 0, 3], [3, 0, -3]], "k_point": [0.23, -0.23, -0.25]}, "large": {"atoms": 440, "nearest_image_Å": 23.7}}}, "run_times": ["search of many r²SCAN relaxations, four at a time, in the small cell, 10 runs (64 atoms): 572 to 1,904 s each on 16 vCPUs (AMD EPYC).", "r²SCAN relaxation, in the main cell: 72 s on 32 vCPUs (AMD EPYC).", "r²SCAN relaxation, in the main cell, 22 runs: 6 to 16 s each on one H100.", "HSE06 band edges, in the primitive cell (2 atoms): 15 s on 32 vCPUs (AMD EPYC).", "r²SCAN band edges, in the primitive cell, 2 runs (2 atoms): 6 to 25 s each on 32 vCPUs (AMD EPYC).", "HSE06 relaxation, in the main cell, 4 runs: 16 to 42 s each on one H100.", "r²SCAN single point, in the main cell on 2×2×2 k-points: 273 s on 32 vCPUs (AMD EPYC).", "r²SCAN single point, in the main cell on 2×2×2 k-points, 9 runs: 11 to 21 s each on one H100.", "r²SCAN single point, in the main cell, 3 runs: 5 to 8 s each on one H100.", "r²SCAN relaxation, in the large cell, 2 runs: 14 to 19 s each on one H100."]}